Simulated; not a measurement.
{"formula": "C3H3LiMnO6", "space_group": "P2_13", "property": "relaxed structure and formation energy", "method": {"name": "r²SCAN+U+rVV10 (U = 1.7 eV on Mn)", "program": "dft", "known_error": "On molecular and organic crystals with hydrogen in our tests, none with a Hubbard U, it put 14 formation energies 0.1 eV per atom below their measured enthalpies, and made volumes 5% too small, on average. Its competing phases and elements may have used any of our builds. Put on one zero, their energies agreed within 0.13 meV per atom in nine of ten, but about one magnetic run in fifty ended in another state."}, "notes": ["A learned potential took the relaxation's first steps, and DFT finished it. No distortion of lower symmetry was looked for, except any that an order of spins or orbitals brings, so the crystal may be unstable against one.", "The hull is built from a list of measured and predicted phases of these elements, in the same method. Most of those were relaxed by a learned potential and then loosely by DFT, which in a few left the potential's cell as it was.", "The energies of the metals with a U, and of O₂, F₂ and Cl₂, each have a shift that is fitted to measured formation enthalpies.", "The formation energy leaves out zero-point energy, which matters with so much hydrogen.", "An organic compound can lie far above the hull and still keep, since its bonds change only over high barriers.", "The groups are judged by their atoms' distances, and leave out bonds to metals.", "A label such as O1 counts that element's sites, in the structure's order.", "The formation energy is relative to bcc Li, Mn's fitted energy, H₂ molecules, graphite and O₂'s fitted energy.", "Our list of phases has no other structure of this formula, so none was compared.", "In our tests on oxides of divalent Mn or Ni, the gap in r²SCAN with a U was mostly too narrow, by up to 1.8 eV.", "r²SCAN+U+rVV10 can choose the wrong magnetic order, or give one to a crystal that really has none."], "caution": "Some of these results are doubtful; see the notes after them.", "structure": {"cell": {"a": 8.658}, "sites": [["Li", "4a", 0.0814, 0.0814, 0.0814], ["Mn", "4a", 0.6125, 0.6125, 0.6125], ["H", "12b", 0.0288, 0.4526, 0.7621], ["C", "12b", 0.0165, 0.2386, 0.4047], ["O", "12b", 0.0512, 0.1223, 0.3258], ["O", "12b", 0.0513, 0.8565, 0.1453]], "relaxed_in": "r²SCAN+U+rVV10 (U = 1.7 eV on Mn)", "before_relaxation": {"source": "a calculated one from the Materials Cloud three-dimensional crystals database, as copied in the data set Massive Atomic Diversity", "space_group": "P2_13", "cell": {"a": 8.727}, "sites": [["Li", "4a", 0.0842, 0.0842, 0.0842], ["Mn", "4a", 0.6057, 0.6057, 0.6057], ["H", "12b", 0.0272, 0.4694, 0.7586], ["C", "12b", 0.0103, 0.2417, 0.4007], ["O", "12b", 0.0468, 0.1235, 0.3264], ["O", "12b", 0.0479, 0.8614, 0.1554]]}}, "values": {"formation_energy_eV_per_atom": -1.311, "energy_above_hull_meV_per_atom": 141, "band_gap_eV": 3.68, "gap_is_direct": true, "least_direct_gap_eV": 3.68, "density_g_per_cm3": 2.02, "volume_Å3_per_atom": 11.59, "magnetic_order": "antiferromagnetic", "kind_of_order_is_decided_in_this_method": false, "net_moment_μB_per_formula_unit": 0.0, "covalent_groups_of_non_metals_per_formula_unit": {"CHO2": 3}, "dimensions_of_bonding": 3, "is_polar": false, "nearest_neighbours_Å": {"H–C": 1.11, "C–O": 1.25, "Li–O": 2.04, "Mn–O": 2.17}, "neighbours": {"Li": "6 O (3 at 2.04 and 3 at 2.16 Å) [LiO₆ octahedron, angles 83 to 100°]", "Mn": "6 O (3 at 2.17 and 3 at 2.18 Å) [MnO₆ octahedron, angles 80 to 98°]", "H": "1 C at 1.11 Å", "C": "1 H at 1.11 Å and 2 O at 1.25 Å (O–C–O 125°)", "O1": "1 C at 1.25 Å, 1 Li at 2.16 Å and 1 Mn at 2.17 Å", "O2": "1 C at 1.25 Å, 1 Li at 2.04 Å and 1 Mn at 2.18 Å"}, "shortest_distances_of_other_pairs_Å": {"Li–Mn": 3.15}, "lowest_mixture_of_other_formulas": [{"formula": "MnCO3", "space_group": "R-3c", "share_of_atoms": 0.357, "formation_energy_eV_per_atom": -1.842, "structure_is_from": "the Materials Project"}, {"formula": "H2O", "space_group": "R-3", "share_of_atoms": 0.321, "formation_energy_eV_per_atom": -1.085, "structure_is_from": "the Materials Project"}, {"formula": "Li2CO3", "space_group": "C2/c", "share_of_atoms": 0.214, "formation_energy_eV_per_atom": -2.077, "structure_is_from": "the Materials Project"}, {"formula": "C", "share_of_atoms": 0.107}], "energy_above_that_mixture_meV_per_atom": 141}, "notes_on_the_results": {"notes": ["The lowest orders that were compared lie within 1 meV per magnetic atom of each other, so in this method the crystal would order only below about 10 K, if at all, unless other pairs of spins couple more strongly.", "Through its 6 O, Li shares edges with 3 Mn. Through its 6 O, Mn shares edges with 3 Li. That count leaves out C.", "The magnetic order is undecided, since the lowest states are too close to rank with confidence.", "The gap depends on the order: in r²SCAN+U+rVV10 and on the same k-points, another state, with a net moment of 5.0 μB per formula unit, has a gap that is 0.09 eV narrower.", "Occupations of the d shells' natural orbitals, out of 1 for each spin, with U = 1.7 eV on Mn: Mn, majority 1.00 × 2, 0.99 × 3 and minority 0.09 × 2, 0.02 × 3.", "The band gap is direct, at a point near k = (0.5, 0.5, 0.38). Here k is in the reciprocal axes of the conventional cell."]}, "run_times": {"relaxation_and_ground_state": ["The learned potential PET-OMat, first guess at the structure, which DFT may not use (56 atoms): 9 s on 4 vCPUs (AMD EPYC).", "r²SCAN+U+rVV10 single point, 8 runs (spin-polarised): from 11 s (56 atoms, 16 k-points, light settings) to 57 s (56 atoms, 54 k-points) on 16 vCPUs (AMD EPYC), summing to 2.9 min.", "r²SCAN+U+rVV10 relaxation (56 atoms, 3×3×3 k-mesh, spin-polarised, 9 steps): 42 s on 16 vCPUs (AMD EPYC).", "r²SCAN+U+rVV10 single point with band energies, 3 runs (56 atoms, 54 k-points, spin-polarised): from 59 s (bands at 15 k-points) to 2.7 min (bands at 111 k-points) on 16 vCPUs (AMD EPYC), summing to 6.0 min.", "Together these used 2.6 vCPU-hours."]}}